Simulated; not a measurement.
{"formula": "AgBO2", "space_group": "C2/m", "property": "electric field gradients and quadrupole couplings", "method": {"name": "r²SCAN", "program": "dft", "known_error": "In our tests on 74 crystals, 83 quadrupole couplings of various elements lay typically 10% from the measured ones, and within 25% four times in five, though small ones can be far off."}, "notes": ["The gradients are for atoms at rest. Vzz is the tensor's principal value of largest size. A coupling is the size of eQVzz/h, for the isotope's tabulated quadrupole moment Q (Stone, IAEA, INDC(NDS)-0833, 2021). A site's number counts its element's sites in the structure's order.", "The remaining notes are on the crystal's structure and ground state.", "r²SCAN puts Cu's and Ag's filled d levels too high, so such a compound's gap is typically 0.8 to 1.5 eV too narrow, and can close."], "caution": "Some of these results are doubtful; see the notes after them.", "structure": {"cell": {"a": 10.089, "b": 4.033, "c": 5.128, "beta": 109.94}, "sites": [["Ag", "4i", 0.1898, 0, 0.6272], ["B", "4g", 0, 0.2514, 0], ["O", "4i", 0.0215, 0, 0.2206], ["O", "4i", 0.3886, 0, 0.968]], "relaxed_in": "r²SCAN", "starting_structure": "a calculated one from the Alexandria database"}, "values": {"sites": {"Ag": {"Vzz_1e21_V_per_m2": -14.1, "asymmetry": 0.91}, "B": {"Vzz_1e21_V_per_m2": 0.085, "asymmetry": 0.36, "Vzz_axis": "at 76° to its shortest bond (to O)", "isotope": "11B", "quadrupole_coupling_size_MHz": 0.083, "highest_NQR_line_MHz": 0.043}, "O1": {"Vzz_1e21_V_per_m2": -6.63, "asymmetry": 0.08, "isotope": "17O", "quadrupole_coupling_size_MHz": 4.11, "highest_NQR_line_MHz": 1.23}, "O2": {"Vzz_1e21_V_per_m2": -7.5, "asymmetry": 0.02, "isotope": "17O", "quadrupole_coupling_size_MHz": 4.64, "highest_NQR_line_MHz": 1.39}}}, "ground_state": {"method": "r²SCAN", "program": "dft", "energy_above_hull_meV_per_atom": 76, "magnetic_order": "none"}, "notes_on_the_results": {"notes": ["By Löwdin's projections, B's p orbital along the axis of Vzz holds 0.59 electrons, and the two across it 0.57 each on average. These counts move charge from anions to cations, so they compare only between sites with like neighbours, and to about 0.03 electron. In our tests an imbalance of under 0.2 electron followed the gradient poorly.", "Where the asymmetry is near 1, Vzz's sign and axis say little.", "The remaining notes are on the crystal's structure and ground state.", "Another structure of this formula, one from the Materials Project in space group Pbcn, lies 76 meV per atom below the crystal."]}, "run_times": {"this_property": ["r²SCAN single point with electric field gradients (8 atoms, 420 k-points): 10 s on 4 vCPUs (AMD EPYC).", "r²SCAN single point (8 atoms, 420 k-points): 13 s on 4 vCPUs (AMD EPYC).", "Together these used 92 vCPU-seconds."]}}